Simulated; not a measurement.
{"formula": "ScInSe2", "space_group": "R3m", "property": "Seebeck coefficient against doping and temperature", "of": {"carriers": "holes"}, "method": {"name": "Boltzmann equation at a constant relaxation time, on HSE06's bands with spin–orbit coupling, as our own script fitted them to its levels and r²SCAN's", "program": "The DFT code and BoltzTraP2 26.3.1", "known_error": "In our tests on five undoped semimetals at 300 K, it had the wrong sign in two, and missed the measured coefficients by 8 to 79 μV/K, while it gave another, Fe₂VAl, a false gap of about 1 eV. In later tests with the DFT code on ScAs and WSi₂, whose bands overlap by over 1 eV, it had the right signs, and missed their small coefficients by up to 7 μV/K. In our tests on 16 doped crystals with gaps under 1 eV in r²SCAN, it missed 66 measured coefficients by 20 μV/K in the median, and nine in ten by under 70."}, "notes": ["BoltzTraP2 interpolated the bands from 333 k-points that symmetry leaves distinct, and misses further points near the edges by about 1 meV.", "The undoped values hang on the gap, and the coefficient above all on the assumption that electrons and holes have the same relaxation time. At 300 K they hold only for a perfect crystal, since a real one's defects can outnumber so few carriers.", "Each mass is that of one parabolic band with as many holes and the same conductivity or Seebeck coefficient. Those are of the holes alone, and count the undoped crystal's own among them.", "The values without an axis are for grains of all orientations side by side.", "While one sign of carrier conducts, the coefficient depends on how the relaxation time changes with energy, and not on its length. The second set of values has scattering in proportion to the density of states, which in doped crystals missed measurements by more, nearly always falling short, and sometimes had the wrong sign.", "The highest power factor is sought among the dopings of 10¹⁷ to 10²¹ per cm³ that give the coefficient the carriers' own sign, and leave the Fermi level within 0.5 eV of the gap.", "Doping only moves the Fermi level in the static crystal's bands, which is crude at 10²¹ per cm³. Phonon drag and polarons are left out, and whether the crystal can be so doped or so heated isn't calculated."], "caution": "Some of these results are doubtful; see the notes after them.", "structure": {"cell": {"a": 3.869, "c": 23.192}, "sites": [["Sc", "3a", 0, 0, 0], ["In", "3a", 0, 0, 0.168], ["Se", "3a", 0, 0, 0.3999], ["Se", "3a", 0, 0, 0.6007]], "relaxed_in": "r²SCAN+rVV10", "starting_structure": "a calculated one from the Alexandria database"}, "values": {"net_doping_per_cm3": [1e+18, 1e+19, 1e+20, 1e+21], "seebeck_coefficient_microvolt_per_K": {"300 K": [324, 144, 39, null], "600 K": [199, 218, 76, null], "900 K": [79, 173, 109, null]}, "seebeck_coefficient_with_scattering_by_density_of_states_microvolt_per_K": {"300 K": [276, 105, 18, null], "600 K": [303, 174, 40, null], "900 K": [225, 192, 63, null]}, "seebeck_coefficient_by_axis_microvolt_per_K": {"a": {"300 K": [327, 148, 42, null], "600 K": [101, 221, 83, null], "900 K": [-35, 122, 117, null]}, "c": {"300 K": [323, 143, 37, null], "600 K": [264, 217, 72, null], "900 K": [170, 206, 104, null]}}, "conductivity_over_relaxation_time_1e18_per_ohm_m_s": {"300 K": [0.13, 1.2, 10, null], "600 K": [0.23, 1.2, 10, null], "900 K": [1.1, 1.6, 9.7, null]}, "conductivity_over_relaxation_time_by_axis_1e18_per_ohm_m_s": {"a": {"300 K": [0.064, 0.63, 5.8, null], "600 K": [0.14, 0.62, 5.7, null], "900 K": [0.73, 0.93, 5.6, null]}, "c": {"300 K": [0.25, 2.4, 19, null], "600 K": [0.42, 2.3, 19, null], "900 K": [1.8, 2.9, 18, null]}}, "undoped_seebeck_coefficient_microvolt_per_K": {"300 K": 108, "600 K": 65, "900 K": 60}, "undoped_seebeck_coefficient_with_scattering_by_density_of_states_microvolt_per_K": {"300 K": 571, "600 K": 317, "900 K": 228}, "undoped_seebeck_coefficient_by_axis_microvolt_per_K": {"a": {"300 K": -109, "600 K": -80, "900 K": -60}, "c": {"300 K": 273, "600 K": 180, "900 K": 159}}, "undoped_conductivity_over_relaxation_time_1e18_per_ohm_m_s": {"300 K": 0.0021, "600 K": 0.19, "900 K": 1.1}, "undoped_conductivity_over_relaxation_time_by_axis_1e18_per_ohm_m_s": {"a": {"300 K": 0.0013, "600 K": 0.12, "900 K": 0.72}, "c": {"300 K": 0.0035, "600 K": 0.31, "900 K": 1.8}}, "undoped_carriers_of_each_sign_per_cm3": {"300 K": 1e+16, "600 K": 1e+18, "900 K": 6.9e+18}, "fermi_level_below_the_valence_band_top_eV": {"300 K": [-0.03, 0.05, 0.26, null], "600 K": [-0.09, 0.01, 0.25, null], "900 K": [-0.07, -0.02, 0.23, null]}, "conductivity_mass_in_electron_masses": {"300 K": [0.22, 0.23, 0.28, null], "600 K": [0.24, 0.24, 0.28, null], "900 K": [0.26, 0.26, 0.29, null]}, "seebeck_mass_in_electron_masses": {"300 K": [0.27, 0.27, 0.28, null], "600 K": [0.27, 0.27, 0.28, null], "900 K": [0.28, 0.28, 0.29, null]}, "highest_power_factor_over_relaxation_time_1e10_W_per_m_K2_s": {"300 K": 2.6, "600 K": 6.8, "900 K": 12}, "doping_at_that_power_factor_per_cm3": {"300 K": 1e+19, "600 K": 3e+19, "900 K": 7e+19}, "seebeck_coefficient_at_that_power_factor_microvolt_per_K": {"300 K": 137, "600 K": 137, "900 K": 126}, "gap_of_these_bands_eV": 0.36}, "ground_state": {"method": "r²SCAN+rVV10", "program": "dft", "energy_above_hull_meV_per_atom": 46, "magnetic_order": "none"}, "notes_on_the_results": {"notes": ["The bands are r²SCAN's, corrected by a fit to HSE06's own levels at 53 k-points. Near the edges the fit misses a point that is left out of it by about 3 meV, on average.", "The bands have a gap of 0.36 eV, against a gap of 0.06 eV in r²SCAN with spin–orbit coupling.", "Within 0.3 eV of their top, the valence bands have maxima at the zone-boundary point k = (0, 0, 1.5) (one valley). Here k is in the reciprocal axes of the conventional cell. Valleys with a barrier of under 15 meV between them count as one.", "The undoped crystal's own electrons and holes change the coefficient by 10 μV/K or more up to 10¹⁸ per cm³ at 600 K and up to 10¹⁹ at 900 K, and the second set's often at heavier doping and lower temperature too. Those values hang on the gap, and on giving electrons and holes the same relaxation time.", "A null Seebeck coefficient at one doping is where the Fermi level would lie over 0.5 eV beyond the gap, which wasn't calculated.", "The remaining notes are on the crystal's structure and ground state.", "Another structure of this formula, one built by analogy with a form of TlScSe₂, in space group R-3m, lies 10 meV per atom below the crystal.", "In r²SCAN+rVV10, a gap as narrow as this crystal's is often half the real one, or less."]}, "run_times": {"this_property": ["r²SCAN single point, 3 runs (4 atoms): from 7 s (100 k-points) to 36 s (2,646 k-points) on 4 vCPUs (AMD EPYC), summing to 52 s.", "r²SCAN single point with band energies, 3 runs (4 atoms, 256 k-points): from 11 s (bands at 19 k-points) to 20 s (bands at 151 k-points) on 4 vCPUs (AMD EPYC), summing to 43 s.", "r²SCAN+SOC single point with band energies, 6 runs (4 atoms, 242 k-points): from 18 s (bands at 23 k-points) to 38 s (bands at 50 k-points) on 4 vCPUs (AMD EPYC), summing to 2.6 min.", "r²SCAN+SOC single point with band energies, 2 runs (4 atoms, 242 k-points): 10 s (bands at 114 k-points) and 20 s (bands at 104 k-points) on 16 vCPUs (AMD EPYC).", "Gaussian-process model of a hybrid's correction to the bands, 3 runs: 2 s each on 4 vCPUs (AMD EPYC), summing to 6 s.", "HSE06+SOC single point with band energies, 2 runs (4 atoms, 81 k-points, light settings): 73 s (bands at 23 k-points) and 92 s (bands at 18 k-points) on 16 vCPUs (AMD EPYC).", "BoltzTraP2, band interpolation and Boltzmann transport (4 atoms, 6 bands, 333 irreducible k-points): 23 s on 4 vCPUs (AMD EPYC).", "BoltzTraP2, band interpolation and search for valleys (4 atoms, 6 bands, 333 irreducible k-points): 21 s on 4 vCPUs (AMD EPYC).", "Together these used 72 vCPU-minutes."]}}